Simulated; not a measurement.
{"formula": "Ba5InTe6", "space_group": "C2/m", "property": "magnetic ground state among collinear orders", "method": {"name": "r²SCAN+rVV10", "program": "dft", "known_error": "On insulators without a U in our tests, it told rightly whether a magnet has a net moment or is an antiferromagnet in 124 of 135, missed measured ordered moments by 0.4 μB on average, and gave an order to 9 of 22 that really have none. Its competing phases and elements may have used any of our builds. Put on one zero, their energies agreed within 0.13 meV per atom in nine of ten, but about one magnetic run in fifty ended in another state."}, "notes": ["The moments are spins alone, and a site's is that within a sphere whose radius is about 0.4 of its atom's shortest bond.", "A label such as Te1 counts that element's sites, in the structure's order.", "The values with spin–orbit coupling rest on a further run, with no atom moved and the spins started along c. All the others leave it out."], "caution": "Some of these results are doubtful; see the notes after them.", "structure": {"cell": {"a": 8.466, "b": 14.666, "c": 8.469, "beta": 109.49}, "sites": [["Ba", "2a", 0, 0, 0], ["Ba", "4g", 0, 0.3312, 0], ["Ba", "4h", 0, 0.1661, 0.5], ["In", "2d", 0, 0.5, 0.5], ["Te", "4i", 0.2628, 0, 0.7423], ["Te", "8j", 0.2396, 0.3408, 0.7408]], "relaxed_in": "r²SCAN+rVV10", "starting_structure": "a calculated one from the Alexandria database"}, "values": {"magnetic_order": "antiferromagnetic", "kind_of_order_is_decided_in_this_method": true, "net_moment_μB_per_formula_unit": 0.0, "site_moments_μB": {"In": [0.26, -0.26], "Te1": [0.05, -0.05], "Te2": [0.05, -0.05]}, "with_spin_orbit": {"sizes_of_spin_moments_μB": {"In": 0.25}}, "without_it_on_the_same_k_points": {"sizes_of_spin_moments_μB": {"In": 0.25}}, "list_of_orders": [{"order": "the ground state's order (spins opposed in half of the In–In pairs at 8.47 Å)", "energy_meV_per_magnetic_atom": -8.5}, {"order": "spins opposed in 1/4 of the In–In pairs at 8.47 Å", "energy_meV_per_magnetic_atom": -8.2}, {"order": "spins opposed in 3/4 of the In–In pairs at 8.47 Å", "energy_meV_per_magnetic_atom": -7.7}, {"order": "parallel spins", "energy_meV_per_magnetic_atom": 0}]}, "ground_state": {"method": "r²SCAN+rVV10", "program": "dft", "energy_above_hull_meV_per_atom": 92}, "notes_on_the_results": {"notes": ["By their coarse meshes of k-points, the list's energies can be several meV off.", "Spins are opposed in half of the In–In pairs at 8.47 Å and in all at 9.77 Å. The spins form alternating (110) layers, 7.0 Å apart. With its spins parallel, the net moment is 0.98 μB per formula unit, which counts the spin outside the spheres too.", "This is the lowest state found from seven collinear starts. The list's distances and energies, per In, are from rougher runs with fewer k-points, on the structure relaxed from parallel spins. With the two compared states relaxed and with the full k-points, this state lies 8.5 meV per In below parallel spins. The list leaves out further states, from +0.1 up.", "The ground state's band edges weren't searched for again with spin–orbit coupling, so its gap with that may be too wide.", "In r²SCAN+rVV10, a gap as narrow as this crystal's is often half the real one, or less."]}}